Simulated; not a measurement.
{"formula": "La2CuCdAs2O2", "space_group": "P-4m2", "property": "electric field gradients and quadrupole couplings", "method": {"name": "r²SCAN", "program": "dft", "known_error": "In our tests on 74 crystals, 83 quadrupole couplings of various elements lay typically 10% from the measured ones, and within 25% four times in five, though small ones can be far off."}, "notes": ["The gradients are for atoms at rest. Vzz is the tensor's principal value of largest size. A coupling is the size of eQVzz/h, for the isotope's tabulated quadrupole moment Q (Stone, IAEA, INDC(NDS)-0833, 2021). A site's number counts its element's sites in the structure's order.", "The remaining notes are on the crystal's structure and ground state.", "r²SCAN binds monovalent Cu in oxides too weakly against divalent Cu and the metal, by about 0.1 eV for each Cu atom in our test against measurement. So it makes Cu₂O unstable against CuO and Cu, though the real one is stable."], "values": {"sites": {"La": {"Vzz_1e21_V_per_m2": 8.73, "asymmetry": 0.07, "isotope": "139La", "quadrupole_coupling_size_MHz": 43.5, "highest_NQR_line_MHz": 9.32}, "Cu": {"Vzz_1e21_V_per_m2": 1.22, "asymmetry": 0.0, "Vzz_axis": "along c", "isotope": "63Cu", "quadrupole_coupling_size_MHz": 6.48, "highest_NQR_line_MHz": 3.24}, "Cd": {"Vzz_1e21_V_per_m2": -0.29, "asymmetry": 0.0}, "As": {"Vzz_1e21_V_per_m2": -7.38, "asymmetry": 0.77, "isotope": "75As", "quadrupole_coupling_size_MHz": 55.5, "highest_NQR_line_MHz": 30.3}, "O1": {"Vzz_1e21_V_per_m2": 0.42, "asymmetry": 0.0, "isotope": "17O", "quadrupole_coupling_size_MHz": 0.258, "highest_NQR_line_MHz": 0.077}, "O2": {"Vzz_1e21_V_per_m2": 0.43, "asymmetry": 0.0, "isotope": "17O", "quadrupole_coupling_size_MHz": 0.268, "highest_NQR_line_MHz": 0.08}}}, "structure": {"cell": {"a": 4.096, "c": 9.344}, "sites": [["La", "2g", 0, 0.5, 0.3699], ["Cu", "1a", 0, 0, 0], ["Cd", "1b", 0.5, 0.5, 0], ["As", "2g", 0, 0.5, 0.8232], ["O", "1c", 0.5, 0.5, 0.5], ["O", "1d", 0, 0, 0.5]], "relaxed_in": "r²SCAN", "starting_structure": "a calculated one from the Open Quantum Materials Database"}, "ground_state": {"method": "r²SCAN", "program": "dft", "energy_above_hull_meV_per_atom": 36, "magnetic_order": "none"}, "notes_on_the_results": {"notes": ["By Löwdin's projections, Cu's d orbitals hold 9.76 electrons, and dxy + dx²−y² − (dxz + dyz)/2 − dz² is +0.06, with z along the axis of Vzz. These counts move charge from anions to cations, so they compare only between sites with like neighbours, and to about 0.03 electron. A positive imbalance makes Vzz more positive, but uneven p orbitals, which aren't counted, often outweigh it.", "At La, Cd, As, O1 and O2, a coarser mesh of k-points may change the gradient by up to a quarter, or by 0.04 × 10²¹ V/m² where it is small."]}, "run_times": {"this_property": ["r²SCAN single point with electric field gradients (8 atoms, 2,352 k-points): 13 s on 16 vCPUs (AMD EPYC).", "r²SCAN single point with electric field gradients (8 atoms, 1,210 k-points): 97 s on 4 vCPUs (Intel Xeon).", "r²SCAN single point (8 atoms, 576 k-points): 57 s on 4 vCPUs (Intel Xeon).", "Together these used 14 vCPU-minutes."]}}